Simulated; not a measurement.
{"formula": "Rb3NaU3S8", "space_group": "R-3m", "property": "electric field gradients and quadrupole couplings", "method": {"name": "r²SCAN+rVV10", "program": "dft", "known_error": "In our tests on 74 crystals, none a known magnet or with a U, 83 quadrupole couplings lay typically 10% from the measured ones, but small ones can be far off, and in four salts with nearly degenerate d orbitals Fe's Mössbauer splittings were mostly 1.6 to 3 times too large."}, "notes": ["The gradients are for atoms at rest. Vzz is the tensor's principal value of largest size. A coupling is the size of eQVzz/h, for the isotope's tabulated quadrupole moment Q (Stone, IAEA, INDC(NDS)-0833, 2021). A site's number counts its element's sites in the structure's order.", "Spin–orbit coupling is left out, which can move the gradients at and beside U. In our tests it moved some heavy elements' by next to nothing, and Bi's in Bi₂Se₃ by over half.", "The gradients are those of the magnetic state, whose order, uneven filling of the orbitals or slight distortion can give a site a gradient or an asymmetry that the structure's symmetry forbids. Where it makes a site's atoms differ, the largest is given. An NQR line leaves out the hyperfine field of that order, which would split it.", "The remaining notes are on the crystal's structure and ground state.", "A partly filled 5f shell has several states in r²SCAN, and a calculation can end in one that is up to 0.1 eV per atom above the lowest, with another gap and another ranking of the magnetic orders.", "The ground state's moments on uranium are the spins alone, without the orbital moments that spin–orbit coupling brings. The real moments on uranium, and their order, may be quite different, or they may vanish.", "r²SCAN puts the filled 5f levels of uranium too high and the empty ones too low, so the real gap may be much wider than r²SCAN's.", "r²SCAN+rVV10 can choose the wrong magnetic order, or give one to a crystal that really has none."], "caution": "Some of these results are doubtful; see the notes after them.", "structure": {"cell": {"a": 8.135, "c": 22.718}, "sites": [["Rb", "9d", 0.5, 0, 0.5], ["Na", "3a", 0, 0, 0], ["U", "9e", 0.5, 0, 0], ["S", "6c", 0, 0, 0.2682], ["S", "18h", 0.1558, 0.8442, 0.6034]], "relaxed_in": "r²SCAN+rVV10", "starting_structure": "a calculated one from the Alexandria database"}, "values": {"sites": {"Rb": {"Vzz_1e21_V_per_m2": -5.29, "asymmetry": 0.76, "isotope": "87Rb", "quadrupole_coupling_size_MHz": 17.1, "highest_NQR_line_MHz": 9.31}, "Na": {"Vzz_1e21_V_per_m2": 0.43, "asymmetry": 0.0, "Vzz_axis": "along c", "isotope": "23Na", "quadrupole_coupling_size_MHz": 1.09, "highest_NQR_line_MHz": 0.546}, "U": {"Vzz_1e21_V_per_m2": null}, "S1": {"Vzz_1e21_V_per_m2": -0.68, "asymmetry": 0.0, "isotope": "33S", "quadrupole_coupling_size_MHz": 1.15, "highest_NQR_line_MHz": 0.575}, "S2": {"Vzz_1e21_V_per_m2": -0.94, "asymmetry": 0.7, "isotope": "33S", "quadrupole_coupling_size_MHz": 1.58, "highest_NQR_line_MHz": 0.853}}}, "ground_state": {"method": "r²SCAN+rVV10", "program": "dft", "energy_above_hull_meV_per_atom": 27, "magnetic_order": "ferromagnetic", "kind_of_order_is_decided_in_this_method": false}, "notes_on_the_results": {"notes": ["In 10²¹ V/m², Vzz comes out as −10.3 (asymmetry 0.97) at U. That isn't given as a value, since the f shell may be partly filled, and this calculation can't be relied on for which of its orbitals are filled.", "Where the asymmetry is near 1, Vzz's sign and axis say little.", "The remaining notes are on the crystal's structure and ground state.", "The magnetic order is undecided, since the lowest states are too close to rank with confidence."]}, "run_times": {"this_property": ["r²SCAN+rVV10 single point with electric field gradients (15 atoms, 98 k-points, spin-polarised): 91 s on 16 vCPUs (Intel Xeon)."]}}